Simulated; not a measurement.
{"formula": "Ca2La2In2N", "space_group": "I4_1/amd", "property": "optical response and colour of a metal", "method": {"name": "r²SCAN", "program": "dft", "known_error": "In our tests on 21 metals, its reflectance near 633 nm missed the measured one by 4 percentage points in the median, but by 19 to 28 in copper, TiN and AuAl₂, and in an earlier test by 38 in VN."}, "notes": ["The spectrum is that of independent particles, without local fields or spin–orbit coupling. The free electrons' damping isn't calculated, but taken as 0.1 eV. The transitions between bands are smeared by 0.1 eV, and their lifetimes, which would smooth peaks and dips, are left out.", "A reflectance is a flat surface's at normal incidence, and the colour is that of its mirror reflection in daylight. They and ε are means over polarisations. The film is free-standing and has that mean ε, and the sunlight is AM1.5G. The sphere is far smaller than the wavelength, and a value for a range is a mean over photon energy.", "r²SCAN misplaces the f levels of La, so the transitions from or to them are unreliable.", "The lowest plasmon is taken as the first energy at which ε₁ rises through zero with an ε₂ under 2, or under 5 if that zero is sharp. The strongest peak of energy loss can lie far higher. Over 8 eV ε₁ often grazes zero, so the plasmon can be many eV wide, and another zero could have counted. Its energy hasn't been tested against measurement."], "values": {"unscreened_plasma_energy_of_free_electrons_eV": 2.34, "least_unscreened_plasma_energy_over_polarisations_eV": 1.29, "polarisation_of_plasmon_and_onset": "across c", "lowest_plasmon_eV": 11.21, "interband_onset_eV": null, "reflectance_percent": {"450 nm": 55, "550 nm": 54, "633 nm": 52, "650 nm": 51}, "permittivity_at_633_nm": {"ε1": 3.0, "ε2": 20}, "interband_ε2": {"0.5 eV": 30, "0.75 eV": 16, "1 eV": 18, "1.25 eV": 19, "1.5 eV": 26, "2 eV": 20, "3 eV": 9.6, "5 eV": 5.0}, "colour_CIELAB": {"L*": 78, "a*": -1, "b*": 0, "C*": 1}, "sunlight_absorbed_by_an_opaque_piece_percent": 48, "daylight_through_a_10_nm_film_percent": 24, "width_of_hyperbolic_range_eV": 0.0, "absorption_of_a_small_sphere_in_water_um2_per_um3": {"400 to 700 nm": 18, "700 to 1350 nm": 4.8}, "mean_interband_ε2_from_800_to_2500_nm": 20}, "structure": {"origin_choice": 2, "cell": {"a": 5.115, "c": 28.145}, "sites": [["Ca", "8e", 0, 0.25, 0.7889], ["La", "8e", 0, 0.25, 0.1269], ["In", "8e", 0, 0.25, 0.2878], ["N", "4a", 0, 0.75, 0.125]], "relaxed_in": "r²SCAN", "starting_structure": "a calculated one, made by putting other elements into a structure from the Materials Project or the Crystallography Open Database and relaxing it with the learned potential PET-OMat"}, "ground_state": {"method": "r²SCAN", "program": "dft", "energy_above_hull_meV_per_atom": 46, "magnetic_order": "none"}, "notes_on_the_results": {"notes": ["The free electrons' plasma energy is 2.34 eV (2.7 across c and 1.3 along c). The plasmon is given for light polarised across c, where the crystal conducts best. That polarisation's ε₁ first rises through zero at 0.64 eV, but with an ε₂ of 16 that is too damped to count as a plasmon. The lowest zero that is sharp, or has little loss, is the plasmon at 11.21 eV.", "Up to 8 eV, the mean ε₂ of the transitions between bands has a local peak of 26 at 1.5 eV. For light polarised across c, the ε₂ of the transitions between bands is already over 1 at 0.3 eV, the lowest energy that is looked at, so no onset is given. A clear window, in which it stays under 1 just above the plasmon, is looked for only where the plasmon lies under 5 eV.", "At 633 nm, depending on the polarisation, it reflects 50% across c and 54% along c, a contrast of 4 points.", "The absorption of a small sphere of it in water has no strong, clear peak between 0.5 and 5 eV, but rises to 86 μm² per μm³ by 5 eV. The sphere's plasmon needs ε₁ near −3.5 and a small ε₂.", "From 3.87 eV to 4.11 eV, ε₁ is negative for one polarisation and positive for another, and that is the widest of several such stretches. But to count as hyperbolic it has to be larger in size than ε₂ in both, and no such range is 0.05 eV wide. Within that stretch it comes nearest at 4.00 eV, where ε is 0.99 + 7.0i across c and −3.2 + 5.3i along c."]}, "run_times": {"this_property": ["r²SCAN single point with independent-particle optics (14 atoms, 243 k-points, 245 bands, k·p interpolation between the k-points): 3.5 min on 4 vCPUs (AMD EPYC)."]}}